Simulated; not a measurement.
{"formula": "Ge3N4", "space_group": "Fd-3m", "property": "electronic permittivity and Born charges", "method": {"name": "HSE06 perturbation theory, with the ions held, on the structure from r²SCAN", "program": "dft", "known_error": "In our tests of HSE06 on 19 crystals without moments, the electronic permittivity was typically 2% from the measured one, and at worst 35% too low."}, "notes": ["The indices and the reflectance, at normal incidence, hold well below the gap and above the vibrations, and the polarisability is by Clausius and Mossotti's relation.", "Tensors have x along a and y in the plane of a and b, and a Born tensor is that of the atom at its site's listed position, with a row for each direction of the field. An element's sites are numbered in the structure's order.", "The structure's stability wasn't tested in HSE06.", "The remaining notes are on the crystal's structure and ground state.", "The gap in r²SCAN is typically 20 to 30% too narrow, by our tests."], "caution": "The crystal's structure or ground state is in some doubt; see the notes after the results.", "structure": {"origin_choice": 2, "cell": {"a": 8.215}, "sites": [["Ge", "8a", 0.125, 0.125, 0.125], ["Ge", "16d", 0.5, 0.5, 0.5], ["N", "32e", 0.2581, 0.2581, 0.2581]], "relaxed_in": "r²SCAN", "starting_structure": "a calculated one from the Materials Project"}, "values": {"electronic_permittivity": 6.02, "refractive_index": 2.45, "principal_refractive_indices": [2.453, 2.453, 2.453], "birefringence": 0.0, "reflectance_below_the_gap": 0.177, "electronic_polarisability_Å3_per_formula_unit": 10.4, "electronic_permittivity_tensor": [[6.02, 0, 0], [0, 6.02, 0], [0, 0, 6.02]], "born_charges_e": [{"site": "Ge1", "mean": 3.62}, {"site": "Ge2", "mean": 4.08, "tensor": [[4.08, 0.17, 0.17], [0.17, 4.08, 0.17], [0.17, 0.17, 4.08]]}, {"site": "N", "mean": -2.95, "tensor": [[-2.95, -0.28, -0.28], [-0.28, -2.95, -0.28], [-0.28, -0.28, -2.95]]}]}, "measured": ["Measured: refractive index 2.4 (Brillouin scattering combined with laser ultrasonics)."], "ground_state": {"method": "r²SCAN", "program": "dft", "energy_above_hull_meV_per_atom": 108, "magnetic_order": "none"}, "notes_on_the_results": {"notes": ["The remaining notes are on the crystal's structure and ground state.", "The crystal lies 108 meV per atom above another structure of this formula, one from the Materials Project in space group P31c."]}, "run_times": {"this_property": ["HSE06 single point (14 atoms, 3×3×3 k-mesh): 9 s on 16 vCPUs (AMD EPYC).", "HSE06 DFPT permittivity and Born charges with their ground state (14 atoms, 3×3×3 k-mesh, 6×6×6 k-mesh for the field's response in a reduced basis, 2×2×2 k-mesh for the exact exchange in that response): 4.6 min on 16 vCPUs (AMD EPYC).", "Together these used 76 vCPU-minutes."]}}